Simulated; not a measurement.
{"formula": "BaCaP4O12", "space_group": "P2_1/c", "property": "relaxed structure and formation energy", "method": {"name": "r²SCAN", "program": "dft", "known_error": "On oxides and halides in our tests, it missed measured formation enthalpies by 0.07 eV per atom and volumes by 1% on average. Its competing phases and elements may have used any of our builds. Put on one zero, their energies agreed within 0.13 meV per atom in nine of ten, but about one magnetic run in fifty ended in another state."}, "notes": ["A learned potential took the relaxation's first steps, and DFT finished it. No distortion of lower symmetry was looked for, except any that an order of spins or orbitals brings, so the crystal may be unstable against one.", "The hull is built from a list of measured and predicted phases of these elements, in the same method. Most of those were relaxed by a learned potential and then loosely by DFT, which in a few left the potential's cell as it was.", "A label such as P1 counts that element's sites, in the structure's order.", "The formation energy is relative to bcc Ba, fcc Ca, black P (measured enthalpies usually start from red P or else from white P, which lies higher) and O₂ molecules.", "Our list of phases has no other structure of this formula, so none was compared.", "The gap in r²SCAN is typically 20 to 30% too narrow, by our tests."], "structure": {"cell": {"a": 7.257, "b": 9.246, "c": 16.773, "beta": 114.65}, "sites": [["Ba", "4e", 0.1478, 0.1081, 0.1333], ["Ca", "4e", 0.3463, 0.7372, 0.8444], ["P", "4e", 0.0867, 0.1025, 0.3233], ["P", "4e", 0.2774, 0.7486, 0.5427], ["P", "4e", 0.3052, 0.5184, 0.1723], ["P", "4e", 0.3136, 0.1595, 0.9388], ["O", "4e", 0.0183, 0.7056, 0.2502], ["O", "4e", 0.0706, 0.5105, 0.1538], ["O", "4e", 0.1397, 0.654, 0.5651], ["O", "4e", 0.1904, 0.0399, 0.8838], ["O", "4e", 0.2007, 0.1861, 0.4136], ["O", "4e", 0.2166, 0.7253, 0.9473], ["O", "4e", 0.2304, 0.4988, 0.8089], ["O", "4e", 0.3006, 0.595, 0.0862], ["O", "4e", 0.3677, 0.1338, 0.6681], ["O", "4e", 0.3886, 0.1514, 0.0364], ["O", "4e", 0.4214, 0.6062, 0.2522], ["O", "4e", 0.4987, 0.1847, 0.9109]], "relaxed_in": "r²SCAN", "before_relaxation": {"source": "a calculated one from the Materials Project", "space_group": "P2_1/c", "cell": {"a": 7.356, "b": 9.388, "c": 16.973, "beta": 114.65}, "sites": [["Ba", "4e", 0.1468, 0.1081, 0.133], ["Ca", "4e", 0.3465, 0.7355, 0.8448], ["P", "4e", 0.084, 0.1015, 0.3226], ["P", "4e", 0.2799, 0.7483, 0.5434], ["P", "4e", 0.3061, 0.5195, 0.1727], ["P", "4e", 0.3122, 0.1624, 0.9391], ["O", "4e", 0.0205, 0.7028, 0.2514], ["O", "4e", 0.0723, 0.5111, 0.1539], ["O", "4e", 0.1459, 0.6526, 0.5664], ["O", "4e", 0.1905, 0.0423, 0.8857], ["O", "4e", 0.1979, 0.1849, 0.4123], ["O", "4e", 0.2174, 0.7254, 0.9481], ["O", "4e", 0.2262, 0.5002, 0.8086], ["O", "4e", 0.3019, 0.5966, 0.0871], ["O", "4e", 0.3678, 0.1316, 0.668], ["O", "4e", 0.3868, 0.1576, 0.0365], ["O", "4e", 0.4213, 0.606, 0.2528], ["O", "4e", 0.496, 0.1863, 0.9109]]}}, "values": {"formation_energy_eV_per_atom": -2.735, "energy_above_hull_meV_per_atom": 0, "cohesive_energy_eV_per_atom": 5.61, "band_gap_eV": 6.41, "gap_is_direct": false, "least_direct_gap_eV": 6.43, "density_g_per_cm3": 3.2, "volume_Å3_per_atom": 14.21, "magnetic_order": "none", "dimensions_of_bonding": 3, "is_polar": false, "nearest_neighbours_Å": {"P–O": 1.48, "Ca–O": 2.29, "Ba–O": 2.67}, "neighbours": {"Ba": "9 O at 2.67 to 3.13 Å", "Ca": "6 O at 2.29 to 2.37 Å [CaO₆ trigonal prism; 1 more O at 3.19 Å]", "P1, P2, P3 and P4": "4 O at 1.48 to 1.61 Å", "O1, O6, O7, O9, O10 and O11": "1 P at 1.49 to 1.50 Å, 1 Ca at 2.29 to 2.37 Å and 1 Ba at 2.79 to 2.92 Å", "O2, O5, O8 and O12": "2 P at 1.59 to 1.61 Å (133 to 141° apart)", "O3": "1 P at 1.49 Å and 2 Ba at 2.67 and 3.13 Å", "O4": "1 P at 1.48 Å and 1 Ba at 2.72 Å"}, "shortest_distances_of_other_pairs_Å": {"Ba–P": 3.4, "Ba–Ca": 3.81}, "lowest_mixture_of_other_formulas": [{"formula": "BaP2O6", "space_group": "P2_1/c", "share_of_atoms": 0.5, "formation_energy_eV_per_atom": -2.737, "structure_is_from": "the Materials Project"}, {"formula": "CaP2O6", "space_group": "Cc", "share_of_atoms": 0.5, "formation_energy_eV_per_atom": -2.721}], "energy_above_that_mixture_meV_per_atom": -5}, "notes_on_the_results": {"notes": ["Through its 9 O, Ba shares a face with 1 Ca, edges with 1 Ba, 1 Ca and 2 P, and corners with 1 Ca and 5 P. Through its 6 O, Ca shares a face with 1 Ba, an edge with 1 Ba, and corners with 1 Ba and 6 P. Through its 4 O, each P shares an edge with 0 to 1 Ba, and corners with 0 to 2 Ba, 1 to 2 Ca and 2 P (P–O–P 133 to 141°).", "The relaxed crystal is itself among the listed phases, one from the Materials Project, and the Materials Project or the COD lists a sample in its space group.", "No moments survive from a start with parallel spins.", "The band gap is indirect, from the zone-boundary point k = (0.5, 0.5, −0.5) to Γ. The least direct gap lies at Γ. Here k is in the reciprocal axes of the conventional cell."]}, "run_times": {"relaxation_and_ground_state": ["The learned potential PET-MAD, first guess at the structure, which DFT may not use (72 atoms): 33 s on 4 vCPUs (AMD EPYC).", "r²SCAN single point, 2 runs (72 atoms): 30 s (40 k-points) and 32 s (12 k-points, spin-polarised) on 16 vCPUs (AMD EPYC).", "r²SCAN relaxation (72 atoms, 12 k-points, 7 steps): 32 s on 16 vCPUs (AMD EPYC).", "r²SCAN single point with band energies, 2 runs (72 atoms, 12 k-points): 33 s (bands at 20 k-points) and 35 s (bands at 35 k-points) on 16 vCPUs (AMD EPYC).", "Together these used 45 vCPU-minutes."]}}